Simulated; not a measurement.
{"formula": "CsGdCdSe3", "space_group": "Cmcm", "property": "relaxed structure and ground state", "method": {"name": "r²SCAN0", "program": "dft", "in_general": "The crystal is relaxed with density functional theory in a plane-wave PAW code, using r²SCAN0, a hybrid of r²SCAN with a quarter of exact exchange, with spin. DFT starts from a learned potential's guess (PET-MAD or PET-OMat) where that lies near the starting structure, and from the starting structure too where the guess goes far. A few collinear magnetic orders are tried wherever a moment survives, and the relaxation keeps the starting symmetry unless such an order lowers it. All this is at 0 K, for perfectly ordered crystals, without zero-point energy, spin–orbit coupling, a Hubbard U or long-range dispersion forces. Here r²SCAN relaxes each crystal first and searches its magnetic orders. r²SCAN0 then relaxes it again on a coarser k-mesh, and its energy is corrected to the usual mesh by the change that r²SCAN shows between the two. In HSE06, where we tested it, that leaves an error of about 2 meV per atom in an insulator, and up to 20 in a metal. Where both functionals give a crystal no moments and a gap of over 0.15 eV, and r²SCAN shows that the coarser mesh displaces its structure, that is corrected in the same way."}, "caution": "Some of these results are doubtful; see the notes after them.", "structure": {"cell": {"a": 4.311, "b": 16.055, "c": 11.26}, "sites": [["Cs", "4c", 0, 0.2578, 0.25], ["Gd", "4a", 0, 0, 0], ["Cd", "4c", 0, 0.5409, 0.25], ["Se", "4c", 0, 0.9416, 0.25], ["Se", "8f", 0, 0.381, 0.5487]], "relaxed_in": "r²SCAN0", "starting_structure": "a measured one from the Crystallography Open Database", "before_relaxation": {"space_group": "Cmcm", "cell": {"a": 4.278, "b": 15.832, "c": 11.155}, "sites": [["Cs", "4c", 0, 0.2577, 0.25], ["Gd", "4a", 0, 0, 0], ["Cd", "4c", 0, 0.5417, 0.25], ["Se", "4c", 0, 0.9404, 0.25], ["Se", "8f", 0, 0.3786, 0.5471]]}}, "values": {"volume_Å3_per_atom": 32.48, "density_g_per_cm3": 5.45, "formation_energy_eV_per_atom": -1.686, "band_gap_eV": 4.09, "magnetic_order": "antiferromagnetic", "net_spin_moment_μB_per_formula_unit": 0.0, "largest_atomic_spin_moment_μB": 7.03}, "measured": ["Measured at 153 K: a = 4.278 Å, b = 15.832 Å and c = 11.155 Å (Mitchell et al., Inorganic Chemistry, 2003; COD 4313792). The relaxed volume is 3.1% larger. In the measured cell, the relaxed fractional coordinates put every atom within 0.05 Å of its measured place."], "notes_on_the_results": {"notes": ["Relaxed CsGdCdSe₃: space group Cmcm, 12 atoms in the primitive cell, 32.48 Å³ per atom, 5.45 g/cm³", "Neighbours: Cs has 8 Se (2 at 3.65, 4 at 3.84 and 2 at 3.90 Å). Gd has 6 Se (4 at 2.93 and 2 at 2.97 Å) [GdSe₆ octahedron, angles 85 to 95°]. Cd has 4 Se (2 at 2.59 and 2 at 2.68 Å) [CdSe₄ tetrahedron, angles 107 to 122°]. Se1 has 2 Cd at 2.68 Å (107° apart), 2 Gd at 2.97 Å and 2 Cs at 3.65 Å. Se2 has 1 Cd at 2.59 Å, 2 Gd at 2.93 Å and 3 Cs (2 at 3.84 and 1 at 3.90 Å). The shortest Gd–Cd distance is 3.61 Å.", "Formation energy: −1.686 eV per atom, from bcc Cs (space group Im-3m), hcp Gd (space group P6_3/mmc, antiferromagnetic in the lowest state that our search found in r²SCAN0, unlike the real metal), hcp Cd (space group P6_3/mmc) and trigonal Se (space group P3_121).", "Magnetism: antiferromagnetic, with no net moment. Spins are opposed in all of the Gd–Gd pairs at 4.31 Å and in all at 5.63 Å. The spins form alternating (112) layers, 3.3 Å apart. The pairs that Se bridges at over 140° are Gd–Se–Gd at 5.63 Å (143°), all opposed. The moments within atomic spheres, whose radii are about 0.4 of each atom's shortest bond and so grow with it, are Gd ±7.03 μB. r²SCAN searched the magnetic orders from nine collinear starts, and its best with opposed spins was then relaxed in r²SCAN0, as were parallel spins. In r²SCAN0 it lies 1.7 meV per Gd below them. In r²SCAN itself, the best order with opposed spins lies 2.1 meV per Gd below parallel spins.", "r²SCAN had relaxed the crystal to 32.55 Å³ per atom.", "Band gap (r²SCAN0): 4.09 eV on the run's own k-mesh. The search for edges between its points didn't find this state of the orbitals again, so the gap may be smaller."], "on_the_method": {"caveats": ["The search for edges between its points didn't find this state of the orbitals again, so the gap may be smaller."]}}, "run_times": {"this_calculation": ["r²SCAN single point, 15 runs (spin-polarised): from 12 s (12 atoms, 20 k-points, light settings) to 44 s (24 atoms, 10 k-points, light settings) on 4 vCPUs (AMD EPYC), summing to 6.0 min.", "r²SCAN single point, 5 runs (spin-polarised): from 11 s (12 atoms, 120 k-points) to 80 s (24 atoms, 72 k-points) on 16 vCPUs, summing to 2.6 min.", "r²SCAN relaxation (12 atoms, 24 k-points, spin-polarised, 5 steps): 12 s on 16 vCPUs (AMD EPYC).", "r²SCAN0 single point (24 atoms, 8 k-points, spin-polarised): 62 s on 32 vCPUs (AMD EPYC).", "r²SCAN0 single point (12 atoms, 16 k-points, spin-polarised): 47 s on 16 vCPUs (AMD EPYC).", "PBEsol+U single point, 2 runs (spin-polarised): 8 s (12 atoms, 10 k-points) and 13 s (24 atoms, 4 k-points) on 4 vCPUs (AMD EPYC).", "r²SCAN0 single point (24 atoms, 8 k-points, spin-polarised): 5.6 min on 32 vCPUs (AMD EPYC).", "r²SCAN0 single point (12 atoms, 16 k-points, spin-polarised): 2.6 min on 16 vCPUs (AMD EPYC).", "r²SCAN0 relaxation (24 atoms, 8 k-points, spin-polarised, 4 steps): 1.7 min on 32 vCPUs (AMD EPYC).", "r²SCAN0 relaxation (12 atoms, 16 k-points, spin-polarised, 4 steps): 2.9 min on 16 vCPUs (Intel Xeon).", "r²SCAN single point with band energies, 2 runs (24 atoms, 60 k-points, spin-polarised): 58 s (bands at 63 k-points) and 64 s (bands at 35 k-points) on 16 vCPUs (AMD EPYC).", "r²SCAN0 single point with band energies (24 atoms, 8 k-points, bands at 3 k-points, spin-polarised): 4.3 min on 32 vCPUs (Intel Xeon).", "Together these used 10 vCPU-hours."]}}